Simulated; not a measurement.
{"formula": "CsIn3O5", "space_group": "Pnma", "property": "Bader charges", "method": {"name": "r²SCAN, with Bader's analysis of the density", "program": "our DFT code", "known_error": "In our tests on over 100 crystals, our DFT code's and VASP's mean charges of an element differed by 0.01 e in the median, and by about 0.3 e at most, in perchlorates, where our DFT code's match a calculation with all the electrons."}, "notes": ["Sites are numbered by element in the order of the structure's list, and are given only where an element's atoms differ by 0.05 e or more.", "A Bader charge is not an oxidation state: in a salt it's usually smaller, and in an alloy it also counts how the atoms share the space.", "Our own script averages the atoms' charges, and gives any maximum of the density on a bond between two like atoms of a non-metal or metalloid to those atoms.", "The remaining notes are on the crystal's structure and ground state.", "The gap of an oxide of Zn, Cd, In or tetravalent Sn in r²SCAN is often half the real one."], "structure": {"cell": {"a": 10.181, "b": 3.358, "c": 16.517}, "sites": [["Cs", "4c", 0.0345, 0.25, 0.121], ["In", "4c", 0.104, 0.25, 0.6652], ["In", "4c", 0.1861, 0.25, 0.3206], ["In", "4c", 0.3557, 0.25, 0.9903], ["O", "4c", 0.0251, 0.25, 0.4237], ["O", "4c", 0.2179, 0.25, 0.5578], ["O", "4c", 0.2283, 0.25, 0.8899], ["O", "4c", 0.3141, 0.25, 0.2205], ["O", "4c", 0.4266, 0.25, 0.7723]], "relaxed_in": "r²SCAN", "starting_structure": "a calculated one from the Materials Project"}, "values": {"mean_charges_e": {"Cs": 0.85, "In": 1.9, "O": -1.31}, "charges_of_unlike_sites_e": {"O1": -1.35, "O2": -1.3, "O3": -1.3, "O4": -1.32, "O5": -1.3}, "mean_basin_volumes_Å3": {"Cs": 32.3, "In": 12.2, "O": 14.5}}, "ground_state": {"method": "r²SCAN", "program": "our DFT code", "energy_above_hull_meV_per_atom": 0, "magnetic_order": "none"}, "run_times": {"this_property": ["Our DFT code, r²SCAN single point with Bader charges (36 atoms, 72 k-points): 23 s on 16 vCPUs (AMD EPYC)."]}}